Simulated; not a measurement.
{"material": "amorphous In₄₉Sn₃₉Si₁₂ oxide", "nominal_atomic_percent": {"In": 17.79, "O": 63.7, "Si": 4.36, "Sn": 14.16}, "how_its_cells_were_made": "The learned potential PET-MAD-S 1.6 cooled 6 melts of about 101 atoms (starting temperature 3600 to 4000 K) at 78 to 87 K/ps, with its pressure corrected to DFT's, to 45% of their starting temperature, and then to 300 K in a few ps. VASP, in r²SCAN+rVV10 without spin, then relaxed each glass's atoms and volume at 0 K. Springs kept the hot anions from pairing. So fast a quench leaves more disorder than a real glass has, and the composition may really crystallise or unmix.", "cell": "Number 1 of 6. One cell's values scatter about the glass's.", "atoms_in_the_cell": {"In": 18, "O": 63, "Si": 4, "Sn": 14}, "structure": {"method": "A learned potential's quench, last relaxed in r²SCAN+rVV10 by our DFT code.", "cubic_cell_side_angstrom": 10.851, "positions_angstrom": {"In": [[9.0, 7.95, 5.49], [1.35, 8.28, 7.64], [10.61, 0.33, 7.18], [7.06, 1.96, 2.47], [2.04, 10.24, 1.82], [10.19, 2.64, 4.55], [5.5, 2.34, 5.27], [8.68, 6.67, 8.86], [4.26, 8.08, 9.79], [0.87, 9.18, 4.55], [5.83, 5.89, 6.66], [6.12, 4.63, 0.15], [5.67, 2.29, 8.52], [3.11, 5.45, 1.5], [8.32, 3.65, 6.99], [9.94, 9.67, 10.31], [8.62, 6.98, 1.11], [0.42, 2.49, 1.17]], "O": [[3.69, 9.97, 0.08], [6.02, 3.62, 6.72], [3.74, 1.09, 5.86], [4.82, 4.16, 1.71], [9.05, 0.36, 8.77], [7.52, 2.99, 0.7], [3.93, 3.29, 4.27], [0.63, 5.18, 5.41], [6.63, 3.56, 3.73], [5.53, 9.35, 8.65], [2.77, 4.05, 7.29], [4.31, 6.11, 10.69], [9.71, 0.71, 0.64], [7.52, 5.5, 7.71], [7.21, 6.69, 5.09], [4.23, 6.0, 5.3], [7.68, 5.9, 10.52], [10.31, 7.08, 10.29], [4.83, 9.23, 5.71], [0.88, 8.94, 0.59], [10.37, 2.95, 10.17], [2.65, 9.06, 3.35], [9.19, 5.66, 2.58], [2.67, 1.08, 3.33], [7.21, 10.8, 1.79], [1.54, 2.7, 5.15], [6.23, 0.81, 4.19], [10.54, 7.46, 4.04], [2.24, 3.45, 1.49], [8.92, 4.32, 5.09], [2.26, 5.51, 3.55], [8.36, 8.68, 9.24], [1.31, 0.2, 5.55], [1.37, 6.22, 7.73], [10.4, 4.32, 7.69], [9.0, 1.5, 3.23], [2.96, 9.49, 8.2], [6.19, 0.67, 7.12], [4.91, 3.91, 9.44], [9.04, 8.92, 1.2], [6.76, 6.48, 2.23], [9.8, 6.72, 7.0], [1.73, 0.94, 0.42], [7.56, 9.24, 6.5], [7.68, 2.86, 8.78], [2.21, 8.0, 5.72], [1.13, 6.35, 1.35], [4.46, 6.7, 8.06], [5.76, 8.48, 0.76], [2.17, 7.37, 9.85], [9.54, 1.91, 6.36], [6.71, 0.58, 9.96], [0.22, 10.43, 2.96], [3.97, 1.02, 8.73], [1.95, 4.43, 9.93], [10.55, 9.2, 6.41], [5.02, 1.35, 1.55], [0.61, 9.91, 8.91], [8.39, 9.42, 4.02], [4.16, 7.02, 2.51], [5.64, 8.67, 3.44], [10.84, 3.67, 2.86], [1.25, 1.47, 8.28]], "Si": [[2.35, 1.29, 4.97], [0.95, 7.39, 0.08], [0.14, 5.64, 6.88], [5.62, 7.65, 2.17]], "Sn": [[7.64, 5.24, 3.81], [0.93, 3.33, 8.71], [0.28, 5.69, 3.27], [3.73, 2.59, 2.37], [7.34, 10.14, 8.31], [2.66, 4.53, 5.29], [9.14, 10.48, 2.45], [2.31, 0.15, 9.53], [4.4, 10.48, 7.24], [8.57, 1.87, 10.22], [3.43, 5.23, 8.91], [3.76, 7.83, 4.47], [5.63, 10.55, 0.58], [6.59, 9.83, 4.8]]}}, "density": {"method": "The volume that VASP's r²SCAN+rVV10 gave after the learned potential's quench.", "known_error": "It was 4% from the measured density (root mean square) in 45 oxide glasses and dense films.", "g_per_cm3": 6.3}, "thermal_conductivity": {"method": "Calculated by the harmonic theory of Allen and Feldman, in r²SCAN+rVV10 without spin, by our plane-wave PAW DFT code. That relaxed the cell's atoms again at its volume, to 0.003 eV/Å, and found its force constants by perturbation theory, at 500 eV and Γ. They were interpolated to 4×4×4 wavevectors, with the long-ranged forces of the Born charges. A mode's diffusivity sums its couplings to the others by the heat flux, and we gave that sum's delta function a Gaussian's standard deviation of 1.1 meV, which is four spacings of the lower half of the modes. The modes have Bose–Einstein statistics, and the structure is frozen at every temperature. Anharmonicity, the long free paths of sound waves, any electrons' heat and a film's interfaces are left out.", "known_error": "It usually reads low, and it failed its check on films. For about 55 bulk oxide glasses at room temperature, it gave a median 0.8 of the measured value, and 0.65 to 1.1 for eight in ten. About a quarter of those were measured as diffusivities, which we multiplied by our own heat capacities. For 19 oxide and nitride films the median was 0.8 too, but that range was 0.5 to 1.6, and it predicted the changes between one laboratory's films no better than assuming none. In–Zn and In–Ga–Zn oxides read 0.45 to 0.75, and no oxide of Hf or Zr could be checked. Other temperatures are nearly unchecked, and the cold values can be much lower still, as Si₃N₄'s was at 100 K.", "at_300_k_w_per_m_k": 0.766, "along_x_y_and_z_at_300_k_w_per_m_k": [0.767, 0.72, 0.812], "by_temperature_w_per_m_k": {"100 K": 0.445, "150 K": 0.578, "200 K": 0.666, "250 K": 0.725, "300 K": 0.766, "400 K": 0.817, "500 K": 0.845, "600 K": 0.861}}, "dielectric_response": {"method": "Perturbation theory in r²SCAN+rVV10 by our DFT code, on a shifted 2×2×2 mesh, with the ions' part from the harmonic modes at Γ. One soft mode can dominate that part in a cell.", "known_error": "These weren't themselves checked against measurements. In 356 oxide cells both constants were a median 2% above those of a method in VASP, whose static constant erred by about 25% against measured oxides. That one was 1.6 to 1.8 times too high for five of nine films with much La or Zr, and only 0.4 to 0.6 of the four highest measured constants, those of Nb₂O₅, SrTa₂O₆, LaLuO₃ and a bismuth borate.", "electronic_dielectric_constant": 4.12, "static_dielectric_constant": 14.3, "mean_born_charges_e": {"In": 3.33, "O": -2.07, "Si": 3.36, "Sn": 4.05}}, "run_times": ["r²SCAN+rVV10 relaxation, perturbation theory with a field and Allen–Feldman sums in our DFT code (99 atoms): 569 s on 16 vCPUs (AMD EPYC)."]}